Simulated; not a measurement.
{"defect": "Mo in place of Al", "place": "2.9 Å into the amorphous Al₂O₃ from interface 1, monolayer MoS₂ under amorphous Al₂O₃", "stack": "amorphous Al₂O₃ on monolayer MoS₂", "series": ["Mo on the Al site of amorphous Al₂O₃ in a stack of amorphous Al₂O₃ on monolayer MoS₂, by its depth at interface 1, monolayer MoS₂ under amorphous Al₂O₃"], "model": "The clean cell has 210 atoms and is 12.7 × 11.0 Å in the plane. It repeats 6 Å of monolayer MoS₂ and 13 Å of amorphous Al₂O₃, with no vacuum. The periodic stack alternates unstrained monolayer MoS₂ with amorphous Al₂O₃, whose outermost O atoms are 11 Å apart, across van der Waals gaps. The oxide's faces have 2.9 hydroxyl groups per nm². The oxide was melted and quenched alone, between flat walls, on the learned potential NEP89, and then annealed on the learned potential PET-MAD, while a restraint kept the film from polarising along the normal. This one was chosen from 8 that r²SCAN+rVV10 relaxed, by their energies, gaps, built-in fields and odd coordinations. r²SCAN+rVV10 aged it by keeping whichever of 168 local disturbances lowered it, and relaxed its atoms and its period. It is one model of many possible local structures. The disorder of so small a cell leaves a built-in field of about 0.4 V/nm in the film, in HSE06, which shifts its levels with depth.", "method": "Plane-wave PAW DFT in our DFT code, with waves that fade out about a cutoff of 510 eV and end at 561, the one k-point (¼, ¼, ¼) and 0.01 eV of Gaussian smearing. The meta-GGA r²SCAN and the screened hybrid HSE06 each relaxed all the atoms, at a fixed lattice. In this stack r²SCAN has rVV10 and HSE06 has D3(BJ), and the others have no dispersion. In the model that corrects for periodic images, the sheet has its bulk crystal's permittivities over one layer's spacing, and a further 0.6 Å of vacuum, with smoothed edges, parts it from the insulator on each side. That width was fitted to the far atoms' potentials in 58 charged states of such stacks with glasses, and in five with h-BN. The learned potential PET-MAD, which knows no charge, relaxed 88 starts near this site and proposed 14 forms. Rough neutral single points, and then the relaxed states' orbitals, suggested which charges could be stable with the Fermi level between about -0.7 and 3.7 eV on HSE06's scale below. No charge past ±4 was tried, nor past ±2 in a cell that differs from the clean one only by an O atom or an added H. r²SCAN relaxed the likeliest forms, and some that were built by rule, with the charge +3, +2, +1 or 0. In each charge that it held, it also relaxed any new form among the lowest two that another learned potential found from those forms and 32 or more distortions. That search had two rounds, whose starts and forms are counted together, repeats included. The second had more and other distortions, and handed up to twice as many forms to r²SCAN. HSE06 relaxed the lowest of them and further starts, with the charge +3, +2, +1 or 0. Each charge's lowest state was then solved again, in every functional, with a free spin and a search for lower electronic states. A charge counts only if it stays at the defect. Its periodic images are removed by this study's own solution of Komsa and Pasquarello's model, with a Gaussian charge and a fitted dipole between layers of calculated permittivity, lined up at the far atoms. As a check, HSE06 relaxed each state again in a cell of twice the area, without that search. A layer's band edges are calculated apart, in the same functional on a k-mesh, and lined up by the potential at its inner atoms. They are the bulk material's, and lack a thin layer's confinement, though a monolayer's are those of the lone sheet. A crystal's have r²SCAN's shift from spin–orbit coupling, which nothing else has, and a glass's lie in the tails of its bands. No energy has vibrations or temperature.", "known_errors": "Against 10 measured levels of dangling bonds at Si and SiC under SiO₂, HSE06 was 0.58 eV off on average (28% of the gap). That failed our check, as it did no better between like cases than predicting no change. On Si its +1/0 levels were on average 0.31 eV too low (28%), and its 0/−1 levels 0.13 eV too high (12%). On SiC those of a C adatom over a second-layer C, which may not be the measured centre, were 2.01 eV too high (62%). Against 46 measured levels of main-group defects in bulk crystals, placed in the middle of such stacks' channels, HSE06 gave a value for 43, and was 0.13 eV off on average (7% of the gap). That missed our marks, but beat predicting no change between like cases. Against 24 measured levels of transition metals placed likewise, HSE06 was 0.18 eV off on average (13% of the gap). That passed our check. Against 9 measured levels in insulators, which are less surely assigned, HSE06 gave a value for 7, and was 0.54 eV off on average (8% of the insulator's calculated gap), mostly too low. That missed our marks, but beat predicting no change between like cases. Against 36 measured valence offsets at insulators, HSE06 was 0.73 eV off on average (36% of their size), mostly too low. That missed our marks, but beat predicting no change between like cases. HSE06's isotropic hyperfine couplings were a median of 22% from 9 measured ones. That missed our marks, but beat predicting no change between like cases. This stack's HSE06 barrier for holes from MoS₂ into amorphous Al₂O₃, as a mean over its interfaces, is 2.48 eV (75%) under one laboratory's measurement, which was probably on sapphire. A 4×4 k-mesh moved r²SCAN's formation energies of seven defects by up to 0.03 eV (about 1%) in a stack on Si that is 12 Å wide, and a Si vacancy's by 0.18 eV (about 5%) in one of 11 Å. The search for forms had one round unless the method says two, and it can miss a lower one, above all in a glass. After one round, a harder search put some charge over 0.1 eV lower in r²SCAN in 18 of 70 random defects, by 0.55 eV on average (19% of those formation energies) and up to 1.3. After two, a third round did so in 8 of 50 others, by 0.47 eV on average (23% of those formation energies) and up to 1.0. A state with fewer than two unpaired electrons had our DFT code's light search for lower electronic states, and its standard one lowered none of 180 such states. In 139 defects, VASP's r²SCAN levels on the same structures differed by 0.02 eV on average (0.8% of the first layer's HSE06 gap).", "notes": ["A cell of twice the area moves HSE06's energy of charge +1 by -0.22 eV, so the values aren't converged to better than that.", "The defect may have further levels in its own layer's wider gap, since a charge whose orbital lies in the bands of monolayer MoS₂ can't be kept on it here.", "A level within about 1 eV of an edge of amorphous Al₂O₃ may be that of a carrier which the glass traps by itself, beside the defect.", "At a level outside the gap of monolayer MoS₂, one of the two charges would in time give its carrier to those bands. It stays at the defect here, since this thin cell's gap is wider or its own atoms hold it.", "In the cell of twice the area, the stack rearranged far from the defect in charge +3, so that gives no check."], "conventions": "Edges, levels and orbitals count from each functional's own valence edge of monolayer MoS₂, where that layer comes nearest to the defect. A formation energy has the Fermi level there, and exchanges atoms with bcc Mo and fcc Al. A solid element has its r²SCAN structure, a dense k-mesh, and no spin unless it's Cr, Mn, Fe, Co or Ni. A hybrid's energy for a metal is a doubtful zero, as the program often warned there of an unstable state, and its search lowered Co and Ni by 0.1 to 0.3 eV an atom. Atoms keep their numbers in the clean stack. The near atoms' places count from the defect's centre, with z across the layers. Each is at its periodic image nearest that, so a bond may cross the cell's edge. An IAO charge is an atom's charge in our DFT code's intrinsic atomic orbitals. A distortion leaves out any shift of the whole sheet against the film.", "the_site_in_the_clean_stack_in_HSE06": {"atoms": [{"atom": "Al70", "bonds_angstrom": ["O 1.732", "O 1.758", "O 1.777", "O 1.783"], "bond_angles_degrees": [89.5, 104.3, 108.9, 112.4, 117.1, 120.2], "iao_charge": 1.35}]}, "band_edges_eV": {"HSE06": {"monolayer MoS₂": {"valence": 0.0, "conduction": 2.12}, "amorphous Al₂O₃": {"valence": -0.67, "conduction": 4.77}}, "HISS": {"monolayer MoS₂": {"valence": 0.0, "conduction": 2.14}, "amorphous Al₂O₃": {"valence": -1.19, "conduction": 5.32}}, "TASK": {"monolayer MoS₂": {"valence": 0.0, "conduction": 1.76}, "amorphous Al₂O₃": {"valence": -0.16, "conduction": 5.96}}, "r²SCAN": {"monolayer MoS₂": {"valence": 0.0, "conduction": 1.73}, "amorphous Al₂O₃": {"valence": -0.16, "conduction": 4.14}}}, "lowest held charges as the Fermi level rises through the gap of monolayer MoS₂": {"HSE06": ["+2", "+1"], "HISS": ["+2", "+1"], "TASK": ["+3", "+2", "+1"], "r²SCAN": ["+2", "+1"]}, "charge_transition_levels": [{"charges": "+3/+2", "eV": {"HSE06": -0.09, "HISS": -0.35, "TASK": 0.1, "r²SCAN": -0.09}, "against monolayer MoS₂": {"under the valence edge": ["HSE06", "HISS", "r²SCAN"], "in the gap": ["TASK"]}, "in_HSE06": {"both_charges_can_be_the_lowest": true, "note": "The two charges differ in their bonds, so the distortion and any relaxation energy include that rebonding, which may have a barrier.", "from the edges of monolayer MoS₂, eV": {"over_valence": -0.09, "under_conduction": 2.21}, "from the edges of amorphous Al₂O₃, eV": {"over_valence": 0.58, "under_conduction": 4.85}, "at the fixed atoms of charge +3": {"vertical_level_eV": 1.19, "relaxation_energy_eV": 1.27}}}, {"charges": "+2/+1", "eV": {"HSE06": 1.51, "HISS": 1.37, "TASK": 1.4, "r²SCAN": 1.35}, "against monolayer MoS₂": {"in the gap": ["HSE06", "HISS", "TASK", "r²SCAN"]}, "in_HSE06": {"both_charges_can_be_the_lowest": true, "note": "The two charges differ in their bonds, so the distortion and any relaxation energy include that rebonding, which may have a barrier.", "from the edges of monolayer MoS₂, eV": {"over_valence": 1.51, "under_conduction": 0.61}, "from the edges of amorphous Al₂O₃, eV": {"over_valence": 2.18, "under_conduction": 3.26}, "at the fixed atoms of charge +1": {"vertical_level_eV": 0.29, "relaxation_energy_eV": 1.22}, "eV in a cell of twice the area": 1.39}}], "U = E(q+1) + E(q−1) − 2E(q), in eV, by q": {"+2": {"HSE06": 1.59, "HISS": 1.72, "TASK": 1.3, "r²SCAN": 1.44}}, "charge_states": [{"charge": "+3", "formation_energy_eV": {"HSE06": 1.24, "HISS": 1.05, "r²SCAN": 1.84}, "in_HSE06": {"net_spin_moment_mu_B": 0, "atoms": [{"atom": "Mo211", "bonds_angstrom": {"O144": 1.744, "O163": 1.767, "O202": 1.915, "O177": 1.965, "O190": 2.066, "O167": 2.194}, "iao_charge": 1.99}, {"atom": "Al52", "bonds_angstrom": {"O167": 1.759, "O159": 1.775, "O127": 1.775, "O193": 1.789}, "bond_angles_degrees": [97.9, 103.6, 106.9, 112.3, 116.2, 119.6], "iao_charge": 1.35, "iao_charge_in_the_clean_stack": 1.33}, {"atom": "O163", "bonds_angstrom": {"Mo211": 1.767, "Al97": 1.846}, "bond_angles_degrees": [104.3], "iao_charge": -0.59, "iao_charge_in_the_clean_stack": -0.89}, {"atom": "Al73", "bonds_angstrom": {"O139": 1.707, "O120": 1.763, "O111": 1.777, "O177": 1.855}, "bond_angles_degrees": [86.5, 97.5, 101.9, 117.1, 121.3, 132.9], "iao_charge": 1.33, "iao_charge_in_the_clean_stack": 1.29}, {"atom": "O144", "bonds_angstrom": {"Mo211": 1.744, "Al83": 1.918}, "bond_angles_degrees": [154.7], "iao_charge": -0.55, "iao_charge_in_the_clean_stack": -0.91}, {"atom": "O190", "bonds_angstrom": {"Al97": 1.832, "Al103": 1.891, "Mo211": 2.066}, "bond_angles_degrees": [93.9, 132.5, 133.0], "iao_charge": -0.83, "iao_charge_in_the_clean_stack": -0.88}, {"atom": "Al80", "bonds_angstrom": {"O155": 1.774, "O125": 1.776, "O149": 1.8, "O126": 1.833}, "bond_angles_degrees": [82.3, 104.8, 105.4, 112.6, 118.8, 132.8], "iao_charge": 1.35, "iao_charge_in_the_clean_stack": 1.3}, {"atom": "O120", "bonds_angstrom": {"Al83": 1.762, "Al73": 1.763, "Al50": 2.055}, "bond_angles_degrees": [109.3, 112.2, 129.0], "iao_charge": -0.88, "iao_charge_in_the_clean_stack": -0.86}], "new_bonds_angstrom": {"Al49–O129": 1.99, "Al58–O141": 2.01, "Al99–O135": 2.01, "O144–Mo211": 1.74, "O163–Mo211": 1.77, "O167–Mo211": 2.19, "O177–Mo211": 1.97, "O190–Mo211": 2.07, "O202–Mo211": 1.92}, "broken_bonds_angstrom": {"Al52–O163": 3.71, "Al73–O144": 2.69, "Al73–O190": 2.8, "Al80–O120": 2.93, "Al80–O190": 3.5, "Al88–O167": 3.57, "Al108–O135": 2.54}, "largest_move_of_a_host_atom_angstrom": {"within 5 Å": 1.45, "beyond": 0.57}, "localised_orbitals": [{"eV": 0.67, "spin": "both", "filling": 0.0, "share_on_the_near_atoms": 0.97, "largest_shares": {"Mo211": 0.59, "O144": 0.18}}, {"eV": 1.03, "spin": "both", "filling": 0.0, "share_on_the_near_atoms": 0.97, "largest_shares": {"Mo211": 0.56, "O163": 0.15}}, {"eV": 1.39, "spin": "both", "filling": 0.0, "share_on_the_near_atoms": 0.97, "largest_shares": {"Mo211": 0.56, "O163": 0.16, "O144": 0.1}}], "included_correction_for_periodic_images_eV": 1.22, "near_atoms_angstrom": {"Mo211": [0.08, 0.07, 0.08], "O163": [0.35, 1.17, -1.28], "O202": [0.33, -1.74, -0.48], "O144": [1.61, 0.26, 0.88], "O177": [-0.64, -0.38, 1.85], "O167": [-1.85, -0.7, -0.64], "O190": [-0.93, 1.79, 0.61], "Al91": [-1.37, -2.38, -0.36], "Al97": [-0.05, 2.84, -0.6], "Al73": [0.1, 0.84, 3.04], "Al52": [-3.21, 0.41, -0.54], "Al85": [1.79, -2.9, -0.42], "O131": [-1.76, -2.69, 1.35], "Al65": [-2.06, -1.38, 2.53], "O126": [1.35, 3.33, 0.34], "Al103": [-2.42, 2.1, 1.74], "O159": [-3.44, 0.64, 1.2], "Al83": [2.83, 1.05, 2.14], "O120": [1.51, 1.9, 2.95], "O111": [-1.54, 1.49, 3.22], "O193": [-3.21, 1.9, -1.54], "O139": [0.68, -0.19, 4.28], "O127": [-4.71, -0.3, -1.17], "Al80": [1.0, 4.5, 1.7], "O125": [-0.16, -5.33, 1.02], "O155": [0.49, 4.27, 3.39], "Al50": [1.59, 3.21, 4.53], "O149": [2.76, 4.84, 1.55]}}}, {"charge": "+2", "formation_energy_eV": {"HSE06": 1.16, "HISS": 0.7, "r²SCAN": 1.75}, "in_HSE06": {"net_spin_moment_mu_B": 1, "atoms": [{"atom": "Mo211", "bonds_angstrom": {"O163": 1.767, "O144": 1.911, "O202": 1.966, "O177": 1.968, "O167": 2.139, "O190": 2.159}, "iao_charge": 1.85}, {"atom": "Al52", "bonds_angstrom": {"O167": 1.763, "O159": 1.766, "O127": 1.773, "O193": 1.792}, "bond_angles_degrees": [97.8, 106.1, 107.4, 110.9, 114.8, 119.2], "iao_charge": 1.34, "iao_charge_in_the_clean_stack": 1.33}, {"atom": "O163", "bonds_angstrom": {"Mo211": 1.767, "Al97": 1.837}, "bond_angles_degrees": [104.9], "iao_charge": -0.62, "iao_charge_in_the_clean_stack": -0.89}, {"atom": "Al73", "bonds_angstrom": {"O139": 1.744, "O120": 1.831, "O111": 1.849, "O177": 1.894, "O144": 2.023}, "iao_charge": 1.3, "iao_charge_in_the_clean_stack": 1.29}, {"atom": "O190", "bonds_angstrom": {"Al97": 1.786, "Al103": 1.815, "Mo211": 2.159}, "bond_angles_degrees": [92.4, 125.3, 139.3], "iao_charge": -0.89, "iao_charge_in_the_clean_stack": -0.88}, {"atom": "Al80", "bonds_angstrom": {"O155": 1.773, "O125": 1.782, "O149": 1.803, "O126": 1.833}, "bond_angles_degrees": [81.8, 103.6, 103.6, 112.5, 118.5, 137.2], "iao_charge": 1.35, "iao_charge_in_the_clean_stack": 1.3}, {"atom": "O120", "bonds_angstrom": {"Al83": 1.784, "Al73": 1.831, "Al50": 1.895}, "bond_angles_degrees": [94.4, 121.2, 135.6], "iao_charge": -0.88, "iao_charge_in_the_clean_stack": -0.86}, {"atom": "Al88", "bonds_angstrom": {"O140": 1.753, "O134": 1.766, "O127": 1.782, "O124": 1.79}, "bond_angles_degrees": [88.2, 96.3, 105.3, 107.7, 120.7, 136.0], "iao_charge": 1.36, "iao_charge_in_the_clean_stack": 1.33}], "new_bonds_angstrom": {"Al49–O129": 1.99, "Al58–O141": 2.07, "Al99–O135": 2.0, "O144–Mo211": 1.91, "O163–Mo211": 1.77, "O167–Mo211": 2.14, "O177–Mo211": 1.97, "O190–Mo211": 2.16, "O202–Mo211": 1.97}, "broken_bonds_angstrom": {"Al52–O163": 3.73, "Al73–O190": 2.61, "Al80–O120": 2.81, "Al80–O190": 3.38, "Al88–O167": 3.51, "Al108–O135": 2.5}, "largest_move_of_a_host_atom_angstrom": {"within 5 Å": 1.43, "beyond": 0.51}, "hirshfeld_spins": {"Mo211": 0.81}, "hyperfine_couplings_MHz": [{"atom": "Mo211", "isotope": "Mo-95", "isotropic": 100.2, "principal_values": [60.2, 71.0, 169.4]}, {"atom": "O144", "isotope": "O-17", "isotropic": -5.7, "principal_values": [-38.3, 10.1, 10.9]}, {"atom": "O190", "isotope": "O-17", "isotropic": -5.9, "principal_values": [-19.9, 0.5, 1.8]}, {"atom": "O163", "isotope": "O-17", "isotropic": 5.5, "principal_values": [-0.8, 7.0, 10.4]}], "localised_orbitals": [{"eV": -0.94, "spin": "up", "filling": 1.0, "share_on_the_near_atoms": 0.93, "largest_shares": {"Mo211": 0.56, "O144": 0.16}}, {"eV": 2.06, "spin": "up", "filling": 0.0, "share_on_the_near_atoms": 0.91, "largest_shares": {"Mo211": 0.55, "O163": 0.16}}, {"eV": 2.31, "spin": "up", "filling": 0.0, "share_on_the_near_atoms": 0.88, "largest_shares": {"Mo211": 0.53, "O163": 0.15}}, {"eV": 2.35, "spin": "down", "filling": 0.0, "share_on_the_near_atoms": 0.88, "largest_shares": {"Mo211": 0.6, "O144": 0.09}}], "included_correction_for_periodic_images_eV": 0.55, "near_atoms_angstrom": {"Mo211": [-0.06, 0.06, 0.04], "O163": [0.35, 1.19, -1.26], "O202": [0.32, -1.81, -0.44], "O144": [1.41, 0.32, 1.23], "O177": [-0.83, -0.39, 1.79], "O167": [-1.89, -0.75, -0.71], "O190": [-0.92, 1.93, 0.67], "Al91": [-1.36, -2.42, -0.35], "Al97": [-0.02, 2.85, -0.56], "Al73": [0.2, 0.86, 2.77], "Al52": [-3.23, 0.39, -0.55], "Al85": [1.77, -2.9, -0.39], "O131": [-1.82, -2.73, 1.34], "Al65": [-2.1, -1.4, 2.53], "Al103": [-2.39, 2.1, 1.72], "Al83": [2.77, 1.09, 2.14], "O126": [1.39, 3.38, 0.33], "O159": [-3.46, 0.64, 1.19], "O111": [-1.46, 1.54, 3.18], "O120": [1.56, 2.06, 3.01], "O193": [-3.22, 1.89, -1.53], "O139": [0.71, -0.08, 4.15], "O127": [-4.73, -0.31, -1.18], "Al80": [1.0, 4.5, 1.73], "O125": [-0.15, -5.33, 1.03], "O155": [0.47, 4.35, 3.41], "Al88": [-5.17, -1.99, -0.79], "O140": [-5.37, -1.74, 0.94], "Al50": [1.59, 3.22, 4.51], "O124": [-4.43, -3.6, -1.02], "O149": [2.77, 4.85, 1.6], "O134": [5.99, -2.67, -1.34]}}, "change of HSE06's formation energy in a cell of twice the area, eV": -0.11, "higher_forms_without_the_electronic_search": {"r²SCAN": [{"eV_higher": 0.75, "net_spin_moment_mu_B": 1, "new_bonds_angstrom": {"Al49–O129": 2.02, "Al58–O141": 2.05, "Al66–O116": 2.27, "Al99–O135": 2.06, "O144–Mo211": 1.85, "O163–Mo211": 1.81, "O177–Mo211": 2.05, "O190–Mo211": 2.05, "O202–Mo211": 1.92}, "broken_bonds_angstrom": {"Al52–O163": 4.28, "Al73–O190": 2.82, "Al80–O120": 2.82, "Al80–O190": 3.62, "Al103–O116": 2.8}}]}}, {"charge": "+1", "formation_energy_eV": {"HSE06": 2.66, "HISS": 2.07, "r²SCAN": 3.1}, "in_HSE06": {"net_spin_moment_mu_B": 2, "atoms": [{"atom": "Mo211", "bonds_angstrom": {"O163": 1.86, "O144": 1.964, "O202": 2.008, "O177": 2.022, "O190": 2.194, "O167": 2.347}, "iao_charge": 1.64}, {"atom": "Al52", "bonds_angstrom": {"O167": 1.719, "O127": 1.768, "O159": 1.773, "O193": 1.792}, "bond_angles_degrees": [99.6, 105.5, 108.0, 108.6, 111.8, 122.1], "iao_charge": 1.33, "iao_charge_in_the_clean_stack": 1.33}, {"atom": "O163", "bonds_angstrom": {"Al97": 1.774, "Mo211": 1.86}, "bond_angles_degrees": [102.4], "iao_charge": -0.77, "iao_charge_in_the_clean_stack": -0.89}, {"atom": "Al80", "bonds_angstrom": {"O155": 1.782, "O125": 1.788, "O149": 1.812, "O126": 1.845}, "bond_angles_degrees": [81.1, 101.0, 104.1, 110.6, 116.8, 143.3], "iao_charge": 1.35, "iao_charge_in_the_clean_stack": 1.3}, {"atom": "O120", "bonds_angstrom": {"Al83": 1.798, "Al73": 1.866, "Al50": 1.899}, "bond_angles_degrees": [91.7, 122.3, 136.1], "iao_charge": -0.88, "iao_charge_in_the_clean_stack": -0.86}, {"atom": "O190", "bonds_angstrom": {"Al103": 1.768, "Al97": 1.8, "Mo211": 2.194}, "bond_angles_degrees": [89.8, 116.4, 139.8], "iao_charge": -0.9, "iao_charge_in_the_clean_stack": -0.88}, {"atom": "Al88", "bonds_angstrom": {"O140": 1.753, "O134": 1.769, "O127": 1.776, "O124": 1.793}, "bond_angles_degrees": [88.7, 97.3, 105.1, 107.7, 117.1, 138.0], "iao_charge": 1.36, "iao_charge_in_the_clean_stack": 1.33}, {"atom": "O167", "bonds_angstrom": {"Al52": 1.719, "Al91": 1.754, "Mo211": 2.347}, "bond_angles_degrees": [85.8, 107.6, 144.9], "iao_charge": -0.92, "iao_charge_in_the_clean_stack": -0.9}], "new_bonds_angstrom": {"Al49–O129": 2.01, "Al58–O141": 2.13, "Al99–O135": 2.0, "O144–Mo211": 1.96, "O163–Mo211": 1.86, "O167–Mo211": 2.35, "O177–Mo211": 2.02, "O190–Mo211": 2.19, "O202–Mo211": 2.01}, "broken_bonds_angstrom": {"Al52–O163": 3.61, "Al80–O120": 2.69, "Al80–O190": 3.2, "Al88–O167": 3.37, "Al103–O116": 2.52}, "largest_move_of_a_host_atom_angstrom": {"within 5 Å": 1.38, "beyond": 0.48}, "hirshfeld_spins": {"Mo211": 1.59}, "hyperfine_couplings_MHz": [{"atom": "Mo211", "isotope": "Mo-95", "isotropic": 89.2, "principal_values": [60.8, 87.5, 119.2]}, {"atom": "O163", "isotope": "O-17", "isotropic": -1.9, "principal_values": [-21.4, 3.8, 12.0]}, {"atom": "O167", "isotope": "O-17", "isotropic": -6.2, "principal_values": [-9.9, -5.4, -3.2]}, {"atom": "O144", "isotope": "O-17", "isotropic": 0.2, "principal_values": [-7.6, 0.4, 7.9]}], "localised_orbitals": [{"eV": 0.09, "spin": "up", "filling": 1.0, "share_on_the_near_atoms": 0.96, "largest_shares": {"Mo211": 0.64, "O144": 0.12}}, {"eV": 0.9, "spin": "up", "filling": 1.0, "share_on_the_near_atoms": 0.97, "largest_shares": {"Mo211": 0.59, "O163": 0.16}}], "included_correction_for_periodic_images_eV": 0.15, "near_atoms_angstrom": {"Mo211": [0.0, 0.0, 0.0], "O163": [0.19, 1.18, -1.43], "O144": [1.46, 0.27, 1.28], "O202": [0.34, -1.92, -0.47], "O177": [-0.85, -0.4, 1.79], "O190": [-0.75, 1.92, 0.74], "O167": [-1.97, -0.9, -0.89], "Al73": [0.22, 0.87, 2.67], "Al91": [-1.35, -2.46, -0.37], "Al97": [0.04, 2.76, -0.64], "Al52": [-3.22, 0.26, -0.67], "Al103": [-2.3, 1.89, 1.59], "Al85": [1.77, -2.98, -0.41], "Al65": [-2.08, -1.43, 2.51], "O131": [-1.82, -2.76, 1.33], "O159": [-3.42, 0.53, 1.07], "Al83": [2.78, 1.09, 2.12], "O126": [1.44, 3.36, 0.26], "O120": [1.58, 2.11, 2.98], "O193": [-3.2, 1.85, -1.5], "Al80": [1.0, 4.42, 1.71], "O127": [-4.78, -0.34, -1.24], "O125": [-0.14, -5.37, 1.04], "O155": [0.48, 4.37, 3.41], "Al88": [-5.15, -2.02, -0.79], "O140": [-5.37, -1.76, 0.92], "Al50": [1.58, 3.25, 4.5], "O149": [2.77, 4.82, 1.6], "O124": [-4.43, -3.65, -1.01], "O134": [5.99, -2.69, -1.35]}}, "change of HSE06's formation energy in a cell of twice the area, eV": -0.22, "higher_forms_without_the_electronic_search": {"r²SCAN": [{"eV_higher": 0.33, "net_spin_moment_mu_B": 0, "new_bonds_angstrom": {"Al49–O129": 1.99, "Al99–O135": 2.03, "O144–Mo211": 2.04, "O163–Mo211": 1.79, "O167–Mo211": 2.22, "O177–Mo211": 1.99, "O190–Mo211": 2.34, "O202–Mo211": 2.02}, "broken_bonds_angstrom": {"Al52–O163": 3.58, "Al80–O120": 2.59, "Al80–O190": 3.01, "Al88–O167": 3.29}}, {"eV_higher": 0.54, "net_spin_moment_mu_B": 0, "new_bonds_angstrom": {"Al49–O129": 2.0, "Al58–O141": 2.1, "Al66–O116": 2.21, "Al99–O135": 2.06, "O144–Mo211": 1.94, "O163–Mo211": 1.8, "O177–Mo211": 2.1, "O190–Mo211": 2.2, "O202–Mo211": 1.92}, "broken_bonds_angstrom": {"Al52–O163": 4.04, "Al80–O120": 2.69, "Al80–O190": 3.28, "Al103–O116": 2.88}}, {"eV_higher": 1.09, "net_spin_moment_mu_B": 0, "new_bonds_angstrom": {"Al58–O141": 2.1, "O144–Mo211": 1.8, "O163–Mo211": 1.81, "O177–Mo211": 2.03, "O202–Mo211": 2.03}, "broken_bonds_angstrom": {"Al52–O163": 3.11, "Al73–O144": 2.86}}]}}], "to_add_to_HSE06's_formation_energies_eV": {"with Mo from monolayer MoS₂ that is in equilibrium with the element S": 2.9, "with Al from amorphous Al₂O₃ that is in equilibrium with the element O": -7.56}, "charges_tried_and_not_held": {"HSE06": {"0": "an electron lay in the stack's own empty states, wholly or in part"}, "r²SCAN": {"0": "an electron lay in the stack's own empty states, wholly or in part"}}, "agreement_of_the_functionals": {"formation_energies_of_one_sign": "3 of 3"}, "run_times": ["r²SCAN relaxation in our DFT code (210 atoms): 71 s on 16 vCPUs (AMD EPYC).", "search of the defect's forms with the learned potential PET-MAD, 2 runs (210 atoms): 371 to 397 s each on 16 vCPUs (Intel Xeon).", "r²SCAN single point with a search for lower states in our DFT code (210 atoms): 210 s on 16 vCPUs (AMD EPYC).", "r²SCAN rough single points on the proposed forms in our DFT code, 3 runs (210 atoms): 74 to 111 s each on 16 vCPUs (AMD EPYC 9755, Intel Xeon 6975P-C).", "r²SCAN relaxation in our DFT code, 26 runs (210 atoms): 15 to 33 s each on one H100.", "relaxations with a learned potential, and not DFT, 6 runs (210 atoms): 9 to 18 s each on one shared H100.", "r²SCAN single point with a search for lower states in our DFT code, 3 runs (210 atoms): 16 to 19 s each on one H100.", "HSE06 relaxation in our DFT code (210 atoms): 489 s on 16 vCPUs (AMD EPYC).", "HSE06 single point with a search for lower states in our DFT code (210 atoms): 40 s on one H200.", "HSE06 relaxation in our DFT code, 7 runs (210 to 420 atoms): 25 to 88 s each on one H100.", "HSE06 single point with a search for lower states in our DFT code, 5 runs (210 atoms): 39 to 59 s each on one H100.", "HISS single point with a search for lower states in our DFT code, 3 runs (210 atoms): 60 to 82 s each on one H100.", "HISS single point with a search for lower states in our DFT code (210 atoms): 93 s on one H200.", "TASK single point with a search for lower states in our DFT code, 3 runs (210 atoms): 16 to 21 s each on one H100.", "TASK single point with a search for lower states in our DFT code (210 atoms): 315 s on 16 vCPUs (AMD EPYC).", "HSE06 relaxation in our DFT code (420 atoms): 94 s on one H200."]}